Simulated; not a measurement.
{"what": "the Zn 2p, Hf 4f and O 1s XPS lines at a defect", "defect": "a vacancy of O", "place": "0.1 Å into the amorphous HfO₂ from interface 1, amorphous In₃GaZn₂O₈ under amorphous HfO₂", "stack": "amorphous HfO₂ on amorphous In₃GaZn₂O₈", "model": "The clean cell has 260 atoms and is 11.0 × 11.0 Å in the plane. It repeats 14 Å of amorphous In₃GaZn₂O₈ and 12 Å of amorphous HfO₂, with no vacuum. The periodic stack has 14 Å of amorphous In₃GaZn₂O₈ and 12 Å of amorphous HfO₂, with two abrupt interfaces and no hydrogen. Both glasses were melted and quenched together, with walls to keep their cations from mixing, on the learned potential NEP89, and then annealed on the learned potential PET-MAD, while a restraint kept the layers from polarising along the normal. This one was chosen from 8 that r²SCAN relaxed, by their energies, gaps, built-in fields and odd coordinations. It was quenched as InGaZnO₄, and In then replaced half of the Ga, evenly in depth and on the sites with more neighbours. r²SCAN aged it by keeping whichever of 812 local disturbances lowered it, and relaxed its atoms and its period at a fixed area. The glass rearranged on that replacement, with atoms moving by up to 2.3 Å, so a site may have other neighbours than in the InGaZnO₄ stack. The disorder of so small a cell leaves a built-in field of about 0.4 V/nm in the amorphous In₃GaZn₂O₈, in r²SCAN. It is one model of many possible local structures.", "method": "XPS binding energies by ΔSCF in VASP 6.6.1, with plane waves to 420 eV and PAW potentials, in the screened hybrid HSE06, the meta-GGA r²SCAN and the GGA PBEsol, each self-consistent. A binding energy is the total energy with one core electron taken from one atom, less the ground state's, with the atoms held. The valence electrons relax about the hole. The hole is spherical and has no spin, and the other core electrons are frozen, so there are no multiplets, spin–orbit splittings, satellites or widths. The structures were relaxed beforehand in our DFT code's HSE06. The runs have the one k-point (¼, ¼, ¼). The electron leaves the cell, and the hole's periodic images are removed by this study's own solution of Komsa and Pasquarello's model, with the layers' calculated optical permittivities. That leaves a lone hole at its nearest interface, with the thick layer on each side going on for ever, and with any layer of under 8.5 Å between them as it is. No layer has free carriers. The defect has the lowest form that a search found near its site, from starts that were built by rule or proposed by learned potentials. It's named as it was built, and its bonds show what it became. Only a few of the added and near atoms have a hole. Most near ones were picked for a bond to an added atom or for the largest change of their potential in our DFT code, so they aren't typical. Each charge has the spin that a search for lower electronic states found in our DFT code, and keeps it with the hole. Of the charges that stayed at the defect, those given are up to three that HSE06 has lowest as the Fermi level crosses the upper half of the gap of amorphous In₃GaZn₂O₈, with the one at its top, and the neutral one of a bare O vacancy. None under −4 was tried, and those over +4 only for some impurities and added protons. The defect's own images are removed by that model too, with static permittivities, and its cell is lined up with the clean stack at the far atoms. The PAW files are Ga_d, Hf_sv_GW, In_d, O and Zn. VASP's warning from BRMIX comes once, as a charged cell's run starts from neutral atoms' densities, and is harmless there. Where mixing didn't settle, a run went on by direct minimisation, and any error from FEXCP is that first try's.", "known_errors": "Against measurements, this study's HSE06 values (r²SCAN's at metals) were off on average by 0.32 eV (28.4%) in 55 shifts of atoms at interfaces or defects (with the right sign in 50 of the 51 of 0.3 eV or more), 0.33 eV (12.1%) in 16 shifts between layers (with the right sign in 16 of the 16 of 0.3 eV or more) and 0.42 eV (42% of a typical shift of 1 eV) in 38 lines counted from another element's or from a metal's Fermi level. Our marks are 25% with nine right signs in ten for each of the first two groups, and 0.5 eV for the third. By those, the first misses. Without GeO₂'s values, whose miss led us to change Ge's PAW file, the first group was 0.29 eV (26.6%) off, and the first misses. 49 more measured values have no calculated one. A measured peak's assignment to a bonding is itself often inferred, and some were measured on another shell, as Ga's and Ge's 3d. Of the shifts in the first two groups, O's 12 were 0.50 eV (32.1%) off. As a test of the frozen core, HSE06's shifts between gas molecules were set against all-electron ΔSCF in PySCF: Zn 2p was, on average over 2 shifts, 0.07 eV (5%) too small; Hf 4f was, on average over 3 shifts, 0.29 eV (21%) too large; O 1s was, on average over 15 shifts, 0.02 eV (1%) off. In r²SCAN, a cell of twice the area moved six shifts in three clean stacks by up to 0.04 eV (4% of a shift of 1 eV), and a 4 × 4 mesh of k-points by up to 0.01. A shift between two layers includes this model's interface dipole. Its error can only be judged from the band offsets, which have the functional's own error too. Over this study's defects the size checks average 0.02, 0.03 and 0.07 eV at charges 0, ±1 and ±2 (about 9, 3 and 6% of the initial-state changes), though far-reaching forms have none. At ±3 and ±4, where few have one, the correction for the defect's images averages 0.4 eV (25%). No higher charge has one, so those are the least sure. ", "notes": ["With the defect in charge +2, O193 lies 1.4 Å from its own site in the clean stack; 4 bonds beyond the defect's own atoms have formed or broken, so the changes include a rearrangement of the stack."], "conventions": "A shift is positive where the binding energy is higher, and counts from a layer's mean line in the clean stack: Zn 2p and O 1s from that of the amorphous In₃GaZn₂O₈ and Hf 4f and O 1s from that of the amorphous HfO₂. A mean line is that of the layer's regular inner atoms, with their mean initial state and the mean screening of up to three of them. A shift's initial-state part is that of the core's Kohn–Sham level in the ground state, and its final-state part is the rest, which comes from how the hole is screened. Where both layers have an element, each atom's shift counts from the layer in which it lies. No shift between the two layers is given, since this model's interface dipole is probably far from a real stack's. Each binding energy is calculated as a difference from the same line in a gas, and put on an absolute scale by the measured Zn 2p₃/₂ at 1029.1 eV in Zn (as given in J. Chem. Phys., 68, 696, 1978) and O 1s at 539.9 eV in H₂O (as given in Huang, J. Chem. Theory Comput., 20, 7990, 2024). A shift uses no measured value. The valence edge of amorphous In₃GaZn₂O₈ is its bulk's, at the layer's middle in the clean stack, in each functional's own bands, and a crystal's includes spin–orbit coupling. Its distance from this cell's last filled level is our DFT code's, with r²SCAN's for PBEsol. A measurement from the Fermi level is higher by that level's height over the edge. An IAO charge is an atom's charge in our DFT code's intrinsic atomic orbitals, in HSE06, without the hole. Atoms keep their numbers in the clean stack. A depth counts from the plane that divides two layers, which an interface's own atoms can lie on either side of. Interface 1 is amorphous In₃GaZn₂O₈ under amorphous HfO₂. Interface 2 is amorphous In₃GaZn₂O₈ over amorphous HfO₂. Added atoms follow the last. A change is an atom's binding energy with the defect, less its own in the clean stack. Places in Å count from the defect's centre, with z across the layers. A size check is what a cell of twice the area, relaxed again, would add to a line's initial-state part, going by the potential at that atom in our DFT code's HSE06. The values don't include it.", "mean_lines_of_the_clean_stack": [{"line": "Zn 2p", "layer": "amorphous In₃GaZn₂O₈", "inner_atoms": 9, "of_which_a_hole_counts_in_the_mean": 3, "shift_eV": "the zero", "Zn 2p₃/₂ binding energy from the valence edge of amorphous In₃GaZn₂O₈, eV": {"HSE06": 1019.09, "r²SCAN": 1019.82, "PBEsol": 1019.96}, "standard_deviation_of_their_initial_state_shifts_in_PBEsol_eV": 0.28, "slope_of_the_layer's_initial_state_shifts_along_z_in_PBEsol_eV_per_nm": -0.44, "part of the line that is screening by the other layers, in the continuum model, eV": 0.0}, {"line": "O 1s", "layer": "amorphous In₃GaZn₂O₈", "inner_atoms": 45, "of_which_a_hole_counts_in_the_mean": 3, "shift_eV": "the zero", "O 1s binding energy from the valence edge of amorphous In₃GaZn₂O₈, eV": {"HSE06": 527.84, "r²SCAN": 528.68, "PBEsol": 529.04}, "standard_deviation_of_their_initial_state_shifts_in_PBEsol_eV": 0.3, "slope_of_the_layer's_initial_state_shifts_along_z_in_PBEsol_eV_per_nm": -0.44, "part of the line that is screening by the other layers, in the continuum model, eV": 0.0}, {"line": "Hf 4f", "layer": "amorphous HfO₂", "inner_atoms": 20, "of_which_a_hole_counts_in_the_mean": 3, "shift_eV": "the zero", "Hf 4f binding energy on a scale that puts the mean O 1s line of the amorphous HfO₂ at 531 eV, less that of gaseous HfF₄ from the vacuum, eV": {"HSE06": -8.03, "r²SCAN": -7.96, "PBEsol": -8.09}, "standard_deviation_of_their_initial_state_shifts_in_PBEsol_eV": 0.27, "slope_of_the_layer's_initial_state_shifts_along_z_in_PBEsol_eV_per_nm": 0.06, "part of the line that is screening by the other layers, in the continuum model, eV": 0.0}, {"line": "O 1s", "layer": "amorphous HfO₂", "inner_atoms": 43, "of_which_a_hole_counts_in_the_mean": 3, "shift_eV": "the zero", "standard_deviation_of_their_initial_state_shifts_in_PBEsol_eV": 0.28, "slope_of_the_layer's_initial_state_shifts_along_z_in_PBEsol_eV_per_nm": 0.06, "part of the line that is screening by the other layers, in the continuum model, eV": 0.0}], "the_same_atoms_in_the_clean_stack": [{"atom": "Zn51", "place": "1.4 Å into the amorphous In₃GaZn₂O₈ from interface 1", "bonds_angstrom": {"O257": 1.884, "O113": 1.94, "O114": 1.943, "O95": 2.036}, "iao_charge": 1.53, "Zn 2p shift, eV": {"HSE06": -0.24, "r²SCAN": -0.24, "PBEsol": -0.19}, "parts_of_PBEsol's_shift_eV": {"initial_state": -0.13, "final_state": -0.06}}, {"atom": "Hf144", "place": "0.1 Å into the amorphous HfO₂ from interface 1", "bonds_angstrom": {"O237": 1.996, "O113": 2.029, "O91": 2.116, "O128": 2.122, "O193": 2.146, "O212": 2.235}, "iao_charge": 1.52, "Hf 4f shift, eV": {"HSE06": -0.14, "r²SCAN": -0.15, "PBEsol": -0.17}, "parts_of_PBEsol's_shift_eV": {"initial_state": -0.15, "final_state": -0.02}}, {"atom": "O195", "place": "1.1 Å into the amorphous In₃GaZn₂O₈ from interface 1", "bonds_angstrom": {"In2": 2.176, "In15": 2.182, "Hf143": 2.282, "In5": 2.416}, "iao_charge": -0.85, "O 1s shift, eV": {"HSE06": 0.03, "r²SCAN": 0.04, "PBEsol": 0.01}, "parts_of_PBEsol's_shift_eV": {"initial_state": 0.26, "final_state": -0.25}}, {"atom": "O193", "place": "2.0 Å into the amorphous HfO₂ from interface 1", "bonds_angstrom": {"Zn57": 2.0, "Hf144": 2.146, "Hf179": 2.2, "Hf178": 2.224}, "iao_charge": -0.89, "O 1s shift, eV": {"HSE06": 0.05, "r²SCAN": 0.05, "PBEsol": 0.08}, "parts_of_PBEsol's_shift_eV": {"initial_state": 0.19, "final_state": -0.11}}], "with_the_defect": [{"charge": "+2", "net_spin_moment_mu_B": 0, "place": "0.1 Å into the amorphous HfO₂ from interface 1", "new_bonds_angstrom": {"In5–O260": 2.44, "Hf144–O195": 2.33}, "broken_bonds_angstrom": {"In5–O195": 3.32, "In9–O218": 2.81, "O117–Hf178": 3.1, "Hf179–O193": 3.93}, "atoms_with_a_hole": [{"atom": "Zn51", "which": "2.4 Å from the defect's centre", "place": "1.7 Å into the amorphous In₃GaZn₂O₈ from interface 1", "bonds_angstrom": {"O257": 1.807, "O114": 1.853, "O95": 1.937}, "bond_angles_degrees": [93, 124, 139], "iao_charge": 1.51, "Zn 2p shift, eV": {"HSE06": 1.09, "r²SCAN": 1.03, "PBEsol": 0.99}, "parts_of_PBEsol's_shift_eV": {"initial_state": 1.15, "final_state": -0.16}, "change_eV": {"HSE06": 1.33, "r²SCAN": 1.27, "PBEsol": 1.17}, "parts_of_PBEsol's_change_eV": {"initial_state": 1.27, "final_state": -0.1}, "size_check_eV": 0.03}, {"atom": "Hf144", "which": "2.2 Å from the defect's centre", "place": "at interface 1", "bonds_angstrom": {"O237": 2.003, "O193": 2.005, "O128": 2.067, "O91": 2.094, "O212": 2.172, "O195": 2.334}, "iao_charge": 1.58, "Hf 4f shift, eV": {"HSE06": 0.32, "r²SCAN": 0.28, "PBEsol": 0.22}, "parts_of_PBEsol's_shift_eV": {"initial_state": 0.21, "final_state": 0.01}, "change_eV": {"HSE06": 0.46, "r²SCAN": 0.43, "PBEsol": 0.39}, "parts_of_PBEsol's_change_eV": {"initial_state": 0.35, "final_state": 0.04}, "size_check_eV": 0.04}, {"atom": "O195", "which": "4.5 Å from the defect's centre", "place": "0.8 Å into the amorphous In₃GaZn₂O₈ from interface 1", "bonds_angstrom": {"In2": 2.151, "In15": 2.17, "Hf143": 2.224, "Hf144": 2.334}, "iao_charge": -0.84, "O 1s shift, eV": {"HSE06": 0.28, "r²SCAN": 0.26, "PBEsol": 0.2}, "parts_of_PBEsol's_shift_eV": {"initial_state": 0.3, "final_state": -0.1}, "change_eV": {"HSE06": 0.25, "r²SCAN": 0.22, "PBEsol": 0.2}, "parts_of_PBEsol's_change_eV": {"initial_state": 0.04, "final_state": 0.16}, "size_check_eV": 0.04}, {"atom": "O193", "which": "1.0 Å from the defect's centre", "place": "0.9 Å into the amorphous HfO₂ from interface 1", "bonds_angstrom": {"Hf144": 2.005, "Zn57": 2.013, "Hf178": 2.056}, "bond_angles_degrees": [111, 121, 123], "iao_charge": -0.9, "O 1s shift, eV": {"HSE06": 0.93, "r²SCAN": 0.93, "PBEsol": 0.81}, "parts_of_PBEsol's_shift_eV": {"initial_state": 0.84, "final_state": -0.03}, "change_eV": {"HSE06": 0.88, "r²SCAN": 0.88, "PBEsol": 0.74}, "parts_of_PBEsol's_change_eV": {"initial_state": 0.65, "final_state": 0.09}, "size_check_eV": 0.06}], "near_atoms_angstrom": {"O193": [0.21, 0.66, 0.75], "Hf144": [1.95, 1.09, -0.14], "Hf178": [0.05, -0.86, 2.12], "Zn51": [-1.54, -0.49, -1.81], "Zn57": [-1.25, 2.03, 1.01], "O242": [1.16, -2.14, 1.1], "O212": [1.56, 0.61, -2.22], "O257": [-2.78, -0.21, -0.53], "O91": [3.02, -0.67, -0.48], "O137": [-1.78, -1.74, 1.99], "O117": [-2.48, 0.92, 2.06], "O114": [-0.72, -1.92, -2.67], "O237": [1.45, 3.0, -0.51], "O85": [-1.63, 3.09, -0.49], "In23": [1.39, -1.56, -2.85], "O95": [-1.29, 0.68, -3.33], "O97": [1.95, -0.42, 3.15], "O195": [3.99, 1.87, -0.98]}, "PBEsol's initial-state changes of the near atoms' lines, with no hole, eV": {"O193 1s": 0.65, "Hf144 4f": 0.35, "Hf178 4f": 0.03, "Zn51 2p": 1.27, "Zn57 2p": 0.24, "O242 1s": 0.24, "O212 1s": 0.31, "O257 1s": 0.78, "O91 1s": 0.11, "O137 1s": 0.29, "O117 1s": 0.09, "O114 1s": 0.58, "O237 1s": 0.12, "O85 1s": 0.19, "In23 3d": 0.23, "O95 1s": 0.36, "O97 1s": 0.19}}, {"charge": "0", "net_spin_moment_mu_B": 0, "place": "0.1 Å into the amorphous HfO₂ from interface 1", "new_bonds_angstrom": {"Zn51–Hf144": 3.06}, "broken_bonds_angstrom": {"Zn51–O95": 2.43}, "atoms_with_a_hole": [{"atom": "Zn51", "which": "1.5 Å from the defect's centre", "place": "1.0 Å into the amorphous In₃GaZn₂O₈ from interface 1", "bonds_angstrom": {"O257": 1.957, "O114": 2.058, "Hf144": 3.058}, "bond_angles_degrees": [102, 118, 138], "iao_charge": 1.04, "Zn 2p shift, eV": {"HSE06": -0.6, "r²SCAN": -0.53, "PBEsol": -0.45}, "parts_of_PBEsol's_shift_eV": {"initial_state": 0.33, "final_state": -0.78}, "change_eV": {"HSE06": -0.36, "r²SCAN": -0.29, "PBEsol": -0.26}, "parts_of_PBEsol's_change_eV": {"initial_state": 0.45, "final_state": -0.71}, "size_check_eV": -0.01}, {"atom": "Hf144", "which": "2.0 Å from the defect's centre", "place": "at interface 1", "bonds_angstrom": {"O237": 1.986, "O193": 2.062, "O91": 2.103, "O128": 2.153, "O212": 2.181, "Zn51": 3.058}, "iao_charge": 1.24, "Hf 4f shift, eV": {"HSE06": -0.41, "r²SCAN": -0.36, "PBEsol": -0.24}, "parts_of_PBEsol's_shift_eV": {"initial_state": 0.15, "final_state": -0.39}, "change_eV": {"HSE06": -0.27, "r²SCAN": -0.21, "PBEsol": -0.08}, "parts_of_PBEsol's_change_eV": {"initial_state": 0.29, "final_state": -0.37}, "size_check_eV": -0.01}, {"atom": "O195", "which": "5.0 Å from the defect's centre", "place": "1.1 Å into the amorphous In₃GaZn₂O₈ from interface 1", "bonds_angstrom": {"In15": 2.175, "In2": 2.188, "Hf143": 2.214, "In5": 2.423}, "iao_charge": -0.85, "O 1s shift, eV": {"HSE06": 0.05, "r²SCAN": 0.07, "PBEsol": 0.05}, "parts_of_PBEsol's_shift_eV": {"initial_state": 0.31, "final_state": -0.26}, "change_eV": {"HSE06": 0.02, "r²SCAN": 0.03, "PBEsol": 0.04}, "parts_of_PBEsol's_change_eV": {"initial_state": 0.05, "final_state": -0.01}, "size_check_eV": -0.04}, {"atom": "O193", "which": "2.1 Å from the defect's centre", "place": "1.8 Å into the amorphous HfO₂ from interface 1", "bonds_angstrom": {"Zn57": 1.977, "Hf144": 2.062, "Hf178": 2.115, "Hf179": 2.552}, "iao_charge": -0.88, "O 1s shift, eV": {"HSE06": 0.11, "r²SCAN": 0.15, "PBEsol": 0.2}, "parts_of_PBEsol's_shift_eV": {"initial_state": 0.53, "final_state": -0.33}, "change_eV": {"HSE06": 0.06, "r²SCAN": 0.11, "PBEsol": 0.13}, "parts_of_PBEsol's_change_eV": {"initial_state": 0.34, "final_state": -0.21}, "size_check_eV": 0.01}], "near_atoms_angstrom": {"Zn51": [-0.84, -0.35, -1.14], "Hf144": [1.73, 0.95, -0.12], "O193": [0.67, 1.16, 1.63], "Hf178": [0.01, -0.78, 2.12], "Zn57": [-0.99, 2.09, 1.09], "O242": [1.21, -2.04, 1.15], "O257": [-2.71, -0.52, -0.59], "O212": [1.76, 0.71, -2.29], "O117": [-2.24, 0.8, 1.99], "O91": [3.04, -0.65, -0.49], "O114": [-0.67, -1.83, -2.56], "O137": [-1.76, -1.82, 2.0], "O237": [1.47, 2.87, -0.55], "In23": [1.41, -1.53, -2.81], "O95": [-1.17, 0.7, -3.31], "O85": [-1.5, 3.25, -0.28], "O259": [1.65, -3.1, -1.26], "O195": [4.42, 2.03, -1.25]}, "PBEsol's initial-state changes of the near atoms' lines, with no hole, eV": {"Zn51 2p": 0.45, "Hf144 4f": 0.29, "O193 1s": 0.34, "Hf178 4f": 0.14, "Zn57 2p": 0.22, "O242 1s": 0.24, "O257 1s": 0.0, "O212 1s": -0.01, "O117 1s": 0.15, "O91 1s": 0.13, "O114 1s": -0.24, "O137 1s": 0.1, "O237 1s": 0.09, "In23 3d": -0.04, "O95 1s": -0.32, "O85 1s": 0.03, "O259 1s": 0.01}}], "agreement_of_the_functionals_on_the_changes": {"margin": 0.1, "all methods": {"on_each_atom's_sign": {"agree": 5, "disagree": 0, "too_close_to_tell": 3}, "on_each_pair's_order": {"agree": 25, "disagree": 0, "too_close_to_tell": 3}}, "r²SCAN against HSE06": {"on_each_atom's_sign": {"agree": 6, "disagree": 0, "too_close_to_tell": 2}, "on_each_pair's_order": {"agree": 26, "disagree": 0, "too_close_to_tell": 2}, "mean_difference": 0.00875, "mean_absolute_difference_as_percent_of_the_mean_size": 8.5, "mean_absolute_difference_in_changes_between_atoms_as_percent_of_their_mean_size": 8.4}, "PBEsol against HSE06": {"on_each_atom's_sign": {"agree": 5, "disagree": 0, "too_close_to_tell": 3}, "on_each_pair's_order": {"agree": 25, "disagree": 0, "too_close_to_tell": 3}, "mean_difference": -0.005, "mean_absolute_difference_as_percent_of_the_mean_size": 22.0, "mean_absolute_difference_in_changes_between_atoms_as_percent_of_their_mean_size": 21.7}}, "median minutes for one hole on 32 CPUs, with each functional starting from the last one's orbitals": {"PBEsol": 8.3, "r²SCAN": 8.4, "HSE06": 93.4}, "run_times": ["single points of the ground state in VASP, in PBEsol, then r²SCAN, then HSE06, 3 runs (259 to 260 atoms): 7,651 to 9,295 s each on 32 vCPUs (AMD EPYC).", "single points with a core hole in VASP, in PBEsol, then r²SCAN, then HSE06, 24 runs (259 to 260 atoms): 4,225 to 14,204 s each on 32 vCPUs (AMD EPYC, Intel Xeon)."]}